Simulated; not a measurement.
{"formula": "Zr5GeSb3", "space_group": "P6_3/mcm", "property": "Mössbauer parameters", "of": {"nucleus": "121Sb"}, "method": {"name": "r²SCAN", "program": "dft", "known_error": "In our tests its isomer shifts missed 16 measured ones by 0.5 mm/s on average, and its quadrupole couplings missed 83 measured ones of various elements, three of them Sb's, by 10% in the median."}, "notes": ["The parameters are for atoms at rest. Velocities are for the γ ray of 37.13 keV. The coupling is eQVzz, for the ground level's tabulated quadrupole moment Q of −543 mb (Stone, IAEA, INDC(NDS)-0833, 2021).", "The isomer shift is against InSb, from the density at the nucleus by a straight line that is fitted to the measured shifts of 16 sites. In our tests that line put InSb itself at +0.47 mm/s, and not at zero. How well it ranks similar crystals hasn't been tested.", "Spin–orbit coupling is left out, which can move the gradients at and beside Sb. In our tests it moved some heavy elements' by next to nothing, and Bi's in Bi₂Se₃ by over half."], "structure": {"cell": {"a": 8.666, "c": 5.867}, "sites": [["Zr", "4d", "1/3", "2/3", 0], ["Zr", "6g", 0.2643, 0, 0.25], ["Ge", "2b", 0, 0, 0], ["Sb", "6g", 0.6057, 0, 0.25]], "relaxed_in": "r²SCAN", "starting_structure": "a calculated one from the Materials Project"}, "values": {"sites": {"Sb": {"isomer_shift_mm_per_s": 1.86, "quadrupole_coupling_mm_per_s": -3.16, "Vzz_1e21_V_per_m2": 7.2, "asymmetry": 0.67, "Vzz_axis": "along c"}}}, "ground_state": {"method": "r²SCAN", "program": "dft", "energy_above_hull_meV_per_atom": 0, "magnetic_order": "none"}, "notes_on_the_results": {"notes": ["By Löwdin's projections, Sb's valence shell holds 1.48 s and 3.64 p electrons, of which the p orbital along the axis of Vzz holds 1.19 electrons, and the two across it 1.23 each on average. These counts move charge from anions to cations, so they compare only between sites with like neighbours, and to about 0.03 electron. In our tests an imbalance of under 0.2 electron followed the gradient poorly. In a few test crystals an s electron was worth about −19 mm/s of shift, and a p electron +1."]}, "run_times": {"this_property": ["r²SCAN single point with electric field gradients, 2 runs (18 atoms): 9 s (324 k-points) and 14 s (704 k-points) on 16 vCPUs (AMD EPYC).", "r²SCAN single point (18 atoms, 324 k-points): 16 s on 16 vCPUs (AMD EPYC).", "Together these used 10 vCPU-minutes."]}}